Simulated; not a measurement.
{"formula": "TaS2", "space_group": "P6_3/mmc", "property": "Bader charges", "method": {"name": "r²SCAN+rVV10, with Bader's analysis of the density", "program": "our DFT code", "known_error": "In our tests on over 100 crystals, our DFT code's and VASP's mean charges of an element differed by 0.01 e in the median, and by about 0.3 e at most, in perchlorates, where our DFT code's match a calculation with all the electrons."}, "notes": ["A Bader charge is not an oxidation state: in a salt it's usually smaller, and in an alloy it also counts how the atoms share the space.", "Our own script averages the atoms' charges, and gives any maximum of the density on a bond between two like atoms of a non-metal or metalloid to those atoms.", "Electrons between the atoms, as in an electride, count as an atom's unless the density has a maximum there.", "The values leave out spin–orbit coupling.", "The remaining notes are on the crystal's structure and ground state.", "The magnetic orders were compared without spin–orbit coupling, which is strong on Ta, and can change which is lowest."], "caution": "The crystal's structure or ground state is in some doubt; see the notes after the results.", "values": {"mean_charges_e": {"Ta": 1.87, "S": -0.93}, "mean_basin_volumes_Å3": {"Ta": 12.6, "S": 25.7}}, "structure": {"cell": {"a": 3.326, "c": 13.351}, "sites": [["Ta", "2c", "1/3", "2/3", 0.25], ["S", "4e", 0, 0, 0.1334]], "relaxed_in": "r²SCAN+rVV10", "starting_structure": "a calculated one from the Materials Project"}, "ground_state": {"method": "r²SCAN+rVV10", "program": "our DFT code", "energy_above_hull_meV_per_atom": 26, "magnetic_order": "ferromagnetic", "kind_of_order_is_decided_in_this_method": false}, "notes_on_the_results": {"notes": ["The remaining notes are on the crystal's structure and ground state.", "The crystal's relaxation moved far from the starting structure.", "The crystal lies 26 meV per atom above another structure of this formula, a measured one (COD 9007815) in space group P6_3/mmc too but with its atoms arranged differently.", "The magnetic order is undecided, since the lowest states are too close to rank with confidence. DFT often gives a metal weak moments that the real one lacks, so this one's may not be real.", "Spin–orbit coupling takes the ground state's largest spin moment from 0.31 to 0.18 μB."]}, "run_times": {"this_property": ["Our DFT code, r²SCAN+rVV10 single point with Bader charges (6 atoms, 900 k-points, spin-polarised): 49 s on 4 vCPUs (AMD EPYC)."]}}